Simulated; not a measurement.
{"formula": "AgAlP2Se6", "space_group": "C2", "property": "Bader charges", "method": {"name": "r²SCAN+rVV10, with Bader's analysis of the density", "program": "our DFT code", "known_error": "In our tests on over 100 crystals, our DFT code's and VASP's mean charges of an element differed by 0.01 e in the median, and by about 0.3 e at most, in perchlorates, where our DFT code's match a calculation with all the electrons."}, "notes": ["A Bader charge is not an oxidation state: in a salt it's usually smaller, and in an alloy it also counts how the atoms share the space.", "Our own script averages the atoms' charges, and gives any maximum of the density on a bond between two like atoms of a non-metal or metalloid to those atoms.", "The remaining notes are on the crystal's structure and ground state.", "r²SCAN+rVV10 puts Cu's and Ag's filled d levels too high, so such a compound's gap is typically 0.6 to 1.1 eV too narrow, and can close."], "values": {"mean_charges_e": {"Ag": 0.38, "Al": 2.2, "P": 0.38, "Se": -0.56}, "mean_basin_volumes_Å3": {"Ag": 19.3, "Al": 5.8, "P": 14.9, "Se": 30.1}}, "structure": {"cell": {"a": 6.341, "b": 10.994, "c": 7.059, "beta": 106.72}, "sites": [["Ag", "2a", 0, 0, 0], ["Al", "2a", 0, 0.6662, 0], ["P", "4c", 0.0528, 0.3334, 0.1644], ["Se", "4c", 0.2189, 0.5093, 0.2535], ["Se", "4c", 0.225, 0.6756, 0.7502], ["Se", "4c", 0.2465, 0.8146, 0.2508]], "relaxed_in": "r²SCAN+rVV10", "starting_structure": "a calculated one from the Materials Project"}, "ground_state": {"method": "r²SCAN+rVV10", "program": "our DFT code", "energy_above_hull_meV_per_atom": 0, "magnetic_order": "none"}, "run_times": {"this_property": ["Our DFT code, r²SCAN+rVV10 single point with Bader charges (10 atoms, 180 k-points): 21 s on 16 vCPUs (AMD EPYC)."]}}